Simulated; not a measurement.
{"formula": "Zr2Te", "space_group": "C2/m", "property": "optical response and colour of a metal", "method": {"name": "r²SCAN+rVV10", "program": "dft", "known_error": "In our tests on 21 metals, its reflectance near 633 nm missed the measured one by 4 percentage points in the median, but by 19 to 28 in copper, TiN and AuAl₂, and in an earlier test by 38 in VN."}, "notes": ["The spectrum is that of independent particles, without local fields or spin–orbit coupling. The free electrons' damping isn't calculated, but taken as 0.1 eV. The transitions between bands are smeared by 0.1 eV, and their lifetimes, which would smooth peaks and dips, are left out.", "A reflectance is a flat surface's at normal incidence, and the colour is that of its mirror reflection in daylight. They and ε are means over polarisations. The film is free-standing and has that mean ε, and the sunlight is AM1.5G. The sphere is far smaller than the wavelength, and a value for a range is a mean over photon energy.", "The lowest plasmon is taken as the first energy at which ε₁ rises through zero with an ε₂ under 2, or under 5 if that zero is sharp. The strongest peak of energy loss can lie far higher. Over 8 eV ε₁ often grazes zero, so the plasmon can be many eV wide, and another zero could have counted. Its energy hasn't been tested against measurement."], "caution": "The crystal's structure or ground state is in some doubt; see the notes after the results.", "values": {"unscreened_plasma_energy_of_free_electrons_eV": 2.03, "least_unscreened_plasma_energy_over_polarisations_eV": 1.4, "polarisation_of_plasmon_and_onset": "in the direction in which the crystal conducts best", "lowest_plasmon_eV": 17.74, "interband_onset_eV": null, "reflectance_percent": {"450 nm": 41, "550 nm": 43, "633 nm": 46, "650 nm": 47}, "permittivity_at_633_nm": {"ε1": 2.8, "ε2": 15}, "interband_ε2": {"0.5 eV": 54, "0.75 eV": 36, "1 eV": 25, "1.25 eV": 21, "1.5 eV": 19, "2 eV": 15, "3 eV": 12, "5 eV": 8.8}, "colour_CIELAB": {"L*": 72, "a*": 1, "b*": 3, "C*": 3}, "sunlight_absorbed_by_an_opaque_piece_percent": 51, "daylight_through_a_10_nm_film_percent": 32, "width_of_hyperbolic_range_eV": 0.0, "absorption_of_a_small_sphere_in_water_um2_per_um3": {"400 to 700 nm": 15, "700 to 1350 nm": 6.4}, "mean_interband_ε2_from_800_to_2500_nm": 29}, "structure": {"cell": {"a": 15.36, "b": 3.83, "c": 10.133, "beta": 90.16}, "sites": [["Zr", "4i", 0.0798, 0, 0.4092], ["Zr", "4i", 0.2122, 0, 0.1245], ["Zr", "4i", 0.2652, 0, 0.6146], ["Zr", "4i", 0.4021, 0, 0.3555], ["Te", "4i", 0.1444, 0, 0.8564], ["Te", "4i", 0.4268, 0, 0.8114]], "relaxed_in": "r²SCAN+rVV10", "starting_structure": "a calculated one from the Alexandria database"}, "ground_state": {"method": "r²SCAN+rVV10", "program": "dft", "energy_above_hull_meV_per_atom": 48, "magnetic_order": "none"}, "notes_on_the_results": {"notes": ["The free electrons' plasma energy is 2.03 eV (2.7 along b, 1.8 at 36° from a and 1.4 at 36° from c). The plasmon is given for light polarised in the direction in which the crystal conducts best. That polarisation's ε₁ first rises through zero at 1.14 eV, but with an ε₂ of 21 that is too damped to count as a plasmon. The lowest zero that is sharp, or has little loss, is the plasmon at 17.74 eV.", "For light polarised in the direction in which the crystal conducts best, the ε₂ of the transitions between bands is already over 1 at 0.3 eV, the lowest energy that is looked at, so no onset is given. A clear window, in which it stays under 1 just above the plasmon, is looked for only where the plasmon lies under 5 eV.", "At 633 nm, depending on the polarisation, the reflectance runs from 42 to 49%, a contrast of 6 points by the unrounded values.", "The absorption of a small sphere of it in water has no strong, clear peak between 0.5 and 5 eV, but rises to 51 μm² per μm³ by 5 eV. The sphere's plasmon needs ε₁ near −3.5 and a small ε₂.", "From 4.33 eV to 5.40 eV, ε₁ is negative for one polarisation and positive for another, and that is the widest of several such stretches. But to count as hyperbolic it has to be larger in size than ε₂ in both, and no such range is 0.05 eV wide. Within that stretch it comes nearest at 4.84 eV, where ε is −0.83 + 8.6i along b and 0.83 + 8.5i at 17° from a.", "The remaining notes are on the crystal's structure and ground state.", "The crystal lies 48 meV per atom above another structure of this formula, one built by analogy with a form of Zr₂Se, in space group Pnnm.", "Another structure of this formula, one from the Materials Project in space group Pnma, lies 46 meV per atom below the crystal."]}, "run_times": {"this_property": ["r²SCAN+rVV10 single point with independent-particle optics (12 atoms, 225 k-points, 123 empty bands): 37 min on 16 vCPUs (AMD EPYC)."]}}